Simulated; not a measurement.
{"formula": "Zr4CN3", "space_group": "R-3m", "property": "plasma frequency and Fermi velocity", "method": {"name": "r²SCAN", "program": "The DFT code and BoltzTraP2 26.3.1", "known_error": "In our tests on 28 metals, its plasma frequencies missed the measured ones by 13% in the median and were mostly too high, most of all in the magnets Fe and FeSn, at 1.7 and 2.6 times the measured."}, "notes": ["BoltzTraP2 interpolated the bands from 1456 irreducible k-points. The sums over the Fermi surface are at 300 K, without spin–orbit coupling. The plasma frequency is Drude's, unscreened. All electrons are taken to have one mean free path λ, which isn't calculated. Correlations that make electrons heavier are left out."], "values": {"plasma_frequency_eV": 6.79, "rms_fermi_velocity_1e5_m_per_s": 8.68, "resistivity_times_mean_free_path_1e-16_ohm_m2": 9.75, "lowest_plasma_frequency_eV": 5.97, "highest_plasma_frequency_eV": 7.17, "resistivity_times_mean_free_path_along_best_axis_1e-16_ohm_m2": 8.9, "resistivity_times_mean_free_path_along_worst_axis_1e-16_ohm_m2": 12.1}, "structure": {"cell": {"a": 3.267, "c": 32.015}, "sites": [["Zr", "6c", 0, 0, 0.1258], ["Zr", "6c", 0, 0, 0.3746], ["C", "3a", 0, 0, 0], ["N", "3b", 0, 0, 0.5], ["N", "6c", 0, 0, 0.2484]], "relaxed_in": "r²SCAN", "starting_structure": "a calculated one from the Materials Project"}, "ground_state": {"method": "r²SCAN", "program": "dft", "energy_above_hull_meV_per_atom": 14, "magnetic_order": "none"}, "notes_on_the_results": {"notes": ["The plasma frequency is 7.17 eV in the ab plane and 5.97 along c, with a root mean square of 6.79. On their own k-mesh, these sums have 0.29 states per eV and atom at the Fermi level.", "The resistivity times λ is 8.90 × 10⁻¹⁶ Ω m² in the ab plane and 12.1 along c, with a harmonic mean of 9.75."]}, "run_times": {"this_property": ["r²SCAN single point with band energies, 2 runs (8 atoms, 432 k-points): 8 s (bands at 88 k-points) and 11 s (bands at 198 k-points) on 4 vCPUs (AMD EPYC).", "r²SCAN single point with band energies, 5 runs (8 atoms, 432 k-points): from 8 s (bands at 320 k-points) to 18 s (bands at 1,456 k-points) on 16 vCPUs (AMD EPYC), summing to 52 s.", "BoltzTraP2, band interpolation and Boltzmann transport, 4 runs (8 atoms): from 9 s (5 bands, 515 irreducible k-points) to 20 s (5 bands, 1,456 irreducible k-points) on 4 vCPUs (AMD EPYC), summing to 53 s.", "Together these used 19 vCPU-minutes."]}}